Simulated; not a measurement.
{"formula": "LaPd2AlSn", "space_group": "P4/nmm", "property": "Mössbauer parameters", "of": {"nucleus": "119Sn"}, "method": {"name": "r²SCAN", "program": "dft", "known_error": "In our tests its isomer shifts missed 27 measured ones by 0.12 mm/s on average, and its splittings were typically a quarter off, and too large for tin(II)."}, "notes": ["The parameters are for atoms at rest. Velocities are for the γ ray of 23.87 keV. The splitting has the sign of eQVzz, for the excited level's tabulated quadrupole moment Q of −132 mb (Stone, IAEA, INDC(NDS)-0833, 2021).", "The isomer shift is against CaSnO₃ or SnO₂, from the density at the nucleus by a straight line that is fitted to the measured shifts of 27 sites. How well it ranks similar crystals hasn't been tested.", "Spin–orbit coupling is left out, which can move the gradients at and beside Sn. In our tests it moved some heavy elements' by next to nothing, and Bi's in Bi₂Se₃ by over half."], "values": {"sites": {"Sn": {"isomer_shift_mm_per_s": 1.87, "quadrupole_splitting_mm_per_s": 1.24, "Vzz_1e21_V_per_m2": -15.0, "asymmetry": 0, "Vzz_axis": "along c"}}}, "structure": {"origin_choice": 2, "cell": {"a": 4.563, "c": 10.176}, "sites": [["La", "2c", 0.25, 0.25, 0.2403], ["Pd", "2a", 0.75, 0.25, 0], ["Pd", "2c", 0.25, 0.25, 0.6487], ["Al", "2c", 0.25, 0.25, 0.8911], ["Sn", "2b", 0.75, 0.25, 0.5]], "relaxed_in": "r²SCAN", "starting_structure": "a calculated one from the Open Quantum Materials Database"}, "ground_state": {"method": "r²SCAN", "program": "dft", "energy_above_hull_meV_per_atom": 95, "magnetic_order": "none"}, "notes_on_the_results": {"notes": ["By Löwdin's projections, Sn's valence shell holds 1.39 s and 2.77 p electrons, of which the p orbital along the axis of Vzz holds 1.05 electrons, and the two across it 0.86 each on average. These counts move charge from anions to cations, so they compare only between sites with like neighbours, and to about 0.03 electron. In our tests an imbalance of under 0.2 electron followed the gradient poorly. In a few test crystals an s electron was worth about +3.6 mm/s of shift, and a p electron −0.4."]}, "run_times": {"this_property": ["r²SCAN single point with electric field gradients, 2 runs (10 atoms): 11 s (968 k-points) and 24 s (1,960 k-points) on 16 vCPUs.", "r²SCAN single point (10 atoms, 432 k-points): 49 s on 4 vCPUs (Intel Xeon).", "Together these used 13 vCPU-minutes."]}}